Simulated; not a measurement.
{"formula": "Ni3Al", "space_group": "Pm-3m", "property": "the elastic constants, and the bulk, shear and Young's moduli", "method": {"name": "small strains, starting from the crystal as relaxed in BLYP", "program": "our DFT code", "run_in": "BLYP", "as_run": ["Our DFT code strained the relaxed crystal, in BLYP."], "in_general": "The cell is strained slightly along each independent direction, its atoms are relaxed, and the elastic constants are read from the stresses, in the ground state's own method and magnetic order. The moduli are Hill's means for a dense polycrystal at 0 K. They say how a perfect crystal gives at first, and nothing of when it yields or breaks. Our DFT code, VASP or ABINIT gives the forces and stresses, and our own scripts fit the constants to them. Outside our DFT code they also relax the atoms, and they correct VASP's stress for its cutoff."}, "notes": ["Our DFT code strained the relaxed crystal, in BLYP."], "structure": {"cell": {"a": 3.614}, "sites": [["Ni", "3c", 0, 0.5, 0.5], ["Al", "1a", 0, 0, 0]], "relaxed_in": "BLYP", "starting_structure": "a calculated one from the Materials Project"}, "values": {"bulk_modulus_in_GPa": 160, "shear_modulus_in_GPa": 71, "Young's_modulus_in_GPa": 186}, "notes_on_the_results": {"notes": ["Elastic constants in GPa (atoms relaxed under strains of about 2%): C₁₁ = 217, C₁₂ = 131, C₄₄ = 101.", "A polycrystal, by Hill's mean: bulk modulus 160 GPa, shear modulus 71.4 GPa, Young's modulus 186 GPa, Poisson's ratio 0.31."]}, "run_times": {"this_calculation": ["Our DFT code, BLYP relaxation in a fixed cell for the elastic constants, 3 runs (4 atoms, 20×20×20 k-mesh, spin-polarised, 1 step): 6 to 30 s each on 16 vCPUs, summing to 63 s."]}}